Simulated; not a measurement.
{"material": "amorphous GaLuO₃ on 4H-SiC", "family": "amorphous insulators on GaN and silicon carbide", "design": {"channel": "4H-SiC", "host": "Ga", "guest": "Lu", "share": 0.5, "nitrogen": 0}, "what": "one periodic stack of amorphous GaLuO₃ and 4H-SiC(0001), with two interfaces", "formula": "Ga21Lu21C120H24O75Si120", "method": "Quenched from the melt with the learned potential PET-MAD, and partly relaxed in r²SCAN with the channel's inner planes held. The barriers use this stack's line-up, HSE06 edges for the channel, and dielectric-dependent PBE0 edges for the vibrating glass. The channel is two mirrored halves, whose backs are capped with hydrogen and face each other across a gap.", "check_against_measurements": {"summary": "Barriers for holes were compared with 18 photoemission values from three groups, mostly of simple oxides on GaN. A change of insulator within one group's values was 0.63 eV off, against 1.03 eV for predicting no change, but among the metal oxides alone it was hardly better than predicting no change. Barriers for electrons failed the same check (1.6 eV off, no better than no change), and oxynitrides, the interface's own dipole and the other properties are unchecked.", "properties": {"barrier for holes": {"bar": "missed, with an error in a change of 0.63 eV, where 0.5 was allowed and predicting no change gives 1.03", "least_change_taken_as_resolved": "0.65 eV"}}, "failed": {"barrier for electrons": "an error in a change of 1.63 eV, against a bar of 0.50 and 1.60 for predicting no change"}}, "known_limit": "Against 12 measured cases on GaN and SiC, ten of this method's conduction edges were within about 0.8 eV, as often high as low. MgO's was about 3 eV too low, and that of an oxide of Al and Ti 1.5 eV too high. So a change in the barrier for electrons between insulators was no better than predicting none.", "caveats": ["By our own rule, a cell is partly crystallised if its cations' strongest Bragg peak is over half a perfect crystal's. Glassy ones have 0.15 to 0.4 of it, and some lie between.", "The hybrid's gaps of these glasses can miss those of real films by about 2 eV either way. Silica's is 9.9 eV against a measured 8.9 (Afanas'ev and Stesmans, 2000), and MgO's barriers on GaN are 2.3 eV for holes and 0.1 for electrons, against a measured 1.2 and 2.8 (Supardan and colleagues, 2019)."], "quench_ps": 13.8, "partly_crystallised": false, "strongest_bragg_peak_of_the_cations": 0.277, "barriers_ev": {"electrons": -0.466, "holes": 2.554}, "r2scan_gap_at_one_k_point_ev": 2.196, "largest_force_left_ev_angstrom": 0.14, "structure_from_learned_potential": {"lattice_angstrom": [[9.228, 5.328, 0.0], [-9.228, 5.328, 0.0], [0.0, 0.0, 44.655]], "sites_fractional": [["Si", 0.0011, 0.5084, 0.6147], ["Si", 0.1691, 0.841, 0.6141], ["Si", 0.9979, 0.0028, 0.6152], ["Si", 0.1665, 0.3393, 0.6181], ["Si", 0.3397, 0.6745, 0.6139], ["Si", 0.3378, 0.1727, 0.6141], ["Si", 0.5005, 0.5031, 0.6143], ["Si", 0.668, 0.8361, 0.6123], ["Si", 0.5021, 0.0065, 0.6132], ["Si", 0.6726, 0.342, 0.6122], ["Si", 0.8336, 0.6751, 0.6126], ["Si", 0.833, 0.1705, 0.6137], ["C", 0.1701, 0.6733, 0.6006], ["C", 0.3344, 0.0049, 0.5996], ["C", 0.1668, 0.1715, 0.6024], ["C", 0.3324, 0.5026, 0.6012], ["C", 0.5033, 0.8395, 0.5992], ["C", 0.502, 0.3376, 0.5995], ["C", 0.6656, 0.6688, 0.5989], ["C", 0.8353, 0.0036, 0.5996], ["C", 0.6682, 0.1721, 0.599], ["C", 0.8374, 0.5092, 0.5991], ["C", 0.0024, 0.8399, 0.5999], ["C", 0.0024, 0.3398, 0.6014], ["Si", 0.1672, 0.6677, 0.5578], ["Si", 0.3333, 0.0007, 0.5573], ["Si", 0.1662, 0.1677, 0.5584], ["Si", 0.3324, 0.4998, 0.5581], ["Si", 0.5004, 0.8343, 0.5571], ["Si", 0.5001, 0.3338, 0.5573], ["Si", 0.6661, 0.6665, 0.557], ["Si", 0.834, 0.0006, 0.5573], ["Si", 0.6668, 0.1674, 0.5571], ["Si", 0.8343, 0.5016, 0.5571], ["Si", 0.0006, 0.8347, 0.5574], ["Si", 0.0011, 0.3348, 0.5583], ["C", 0.1667, 0.5, 0.5433], ["C", 0.3333, 0.8333, 0.5433], ["C", 0.1667, 1.0, 0.5433], ["C", 0.3333, 0.3333, 0.5433], ["C", 0.5, 0.6667, 0.5433], ["C", 0.5, 0.1667, 0.5433], ["C", 0.6667, 0.5, 0.5433], ["C", 0.8333, 0.8333, 0.5433], ["C", 0.6667, 1.0, 0.5433], ["C", 0.8333, 0.3333, 0.5433], ["C", 0.0, 0.6667, 0.5433], ["C", 0.0, 0.1667, 0.5433], ["Si", 0.1667, 0.5, 0.5009], ["Si", 0.3333, 0.8333, 0.5009], ["Si", 0.1667, 1.0, 0.5009], ["Si", 0.3333, 0.3333, 0.5009], ["Si", 0.5, 0.6667, 0.5009], ["Si", 0.5, 0.1667, 0.5009], ["Si", 0.6667, 0.5, 0.5009], ["Si", 0.8333, 0.8333, 0.5009], ["Si", 0.6667, 1.0, 0.5009], ["Si", 0.8333, 0.3333, 0.5009], ["Si", 0.0, 0.6667, 0.5009], ["Si", 0.0, 0.1667, 0.5009], ["C", 0.1667, 0.6667, 0.4868], ["C", 0.3333, 0.0, 0.4868], ["C", 0.1667, 0.1667, 0.4868], ["C", 0.3333, 0.5, 0.4868], ["C", 0.5, 0.8333, 0.4868], ["C", 0.5, 0.3333, 0.4868], ["C", 0.6667, 0.6667, 0.4868], ["C", 0.8333, 0.0, 0.4868], ["C", 0.6667, 0.1667, 0.4868], ["C", 0.8333, 0.5, 0.4868], ["C", 0.0, 0.8333, 0.4868], ["C", 0.0, 0.3333, 0.4868], ["Si", 0.1667, 0.6667, 0.4445], ["Si", 0.3333, 0.0, 0.4445], ["Si", 0.1667, 0.1667, 0.4445], ["Si", 0.3333, 0.5, 0.4445], ["Si", 0.5, 0.8333, 0.4445], ["Si", 0.5, 0.3333, 0.4445], ["Si", 0.6667, 0.6667, 0.4445], ["Si", 0.8333, 0.0, 0.4445], ["Si", 0.6667, 0.1667, 0.4445], ["Si", 0.8333, 0.5, 0.4445], ["Si", 0.0, 0.8333, 0.4445], ["Si", 0.0, 0.3333, 0.4445], ["C", 1.0, 0.5, 0.4306], ["C", 0.1667, 0.8333, 0.4306], ["C", 0.0, 0.0, 0.4306], ["C", 0.1667, 0.3333, 0.4306], ["C", 0.3333, 0.6667, 0.4306], ["C", 0.3333, 0.1667, 0.4306], ["C", 0.5, 0.5, 0.4306], ["C", 0.6667, 0.8333, 0.4306], ["C", 0.5, 1.0, 0.4306], ["C", 0.6667, 0.3333, 0.4306], ["C", 0.8333, 0.6667, 0.4306], ["C", 0.8333, 0.1667, 0.4306], ["Si", 1.0, 0.5, 0.3881], ["Si", 0.1667, 0.8333, 0.3881], ["Si", 0.0, 0.0, 0.3881], ["Si", 0.1667, 0.3333, 0.3881], ["Si", 0.3333, 0.6667, 0.3881], ["Si", 0.3333, 0.1667, 0.3881], ["Si", 0.5, 0.5, 0.3881], ["Si", 0.6667, 0.8333, 0.3881], ["Si", 0.5, 1.0, 0.3881], ["Si", 0.6667, 0.3333, 0.3881], ["Si", 0.8333, 0.6667, 0.3881], ["Si", 0.8333, 0.1667, 0.3881], ["C", 0.1667, 0.6667, 0.374], ["C", 0.3333, 0.0, 0.374], ["C", 0.1667, 0.1667, 0.374], ["C", 0.3333, 0.5, 0.374], ["C", 0.5, 0.8333, 0.374], ["C", 0.5, 0.3333, 0.374], ["C", 0.6667, 0.6667, 0.374], ["C", 0.8333, 0.0, 0.374], ["C", 0.6667, 0.1667, 0.374], ["C", 0.8333, 0.5, 0.374], ["C", 0.0, 0.8333, 0.374], ["C", 0.0, 0.3333, 0.374], ["H", 0.1667, 0.6667, 0.3501], ["H", 0.3333, 0.0, 0.3501], ["H", 0.1667, 0.1667, 0.3501], ["H", 0.3333, 0.5, 0.3501], ["H", 0.5, 0.8333, 0.3501], ["H", 0.5, 0.3333, 0.3501], ["H", 0.6667, 0.6667, 0.3501], ["H", 0.8333, 0.0, 0.3501], ["H", 0.6667, 0.1667, 0.3501], ["H", 0.8333, 0.5, 0.3501], ["H", 0.0, 0.8333, 0.3501], ["H", 0.0, 0.3333, 0.3501], ["Si", 1.0, 0.4969, 0.0026], ["Si", 0.166, 0.8355, 0.0003], ["Si", 0.9955, 0.9939, 0.9986], ["Si", 0.1663, 0.3295, 0.9998], ["Si", 0.3315, 0.6638, 0.9987], ["Si", 0.3389, 0.1656, 0.0008], ["Si", 0.4973, 0.4931, 0.9997], ["Si", 0.6628, 0.8223, 0.9986], ["Si", 0.5026, 0.998, 0.9994], ["Si", 0.6691, 0.3288, 0.0009], ["Si", 0.8303, 0.6591, 0.9981], ["Si", 0.831, 0.1624, 1.0], ["C", 0.1668, 0.6665, 0.0142], ["C", 0.3359, 0.9988, 0.0141], ["C", 0.1668, 0.1624, 0.0128], ["C", 0.332, 0.4966, 0.0134], ["C", 0.4996, 0.8292, 0.013], ["C", 0.503, 0.3318, 0.0146], ["C", 0.6652, 0.6597, 0.0132], ["C", 0.8294, 0.9943, 0.0131], ["C", 0.6672, 0.1634, 0.0147], ["C", 0.8329, 0.4973, 0.0144], ["C", 0.9952, 0.8284, 0.0133], ["C", 0.0, 0.3283, 0.0141], ["Si", 0.1672, 0.6672, 0.0564], ["Si", 0.334, 0.9999, 0.0564], ["Si", 0.1665, 0.1658, 0.0559], ["Si", 0.3331, 0.4996, 0.0561], ["Si", 0.5, 0.8327, 0.0558], ["Si", 0.5007, 0.3334, 0.0566], ["Si", 0.6666, 0.6656, 0.0559], ["Si", 0.8321, 0.9986, 0.0558], ["Si", 0.6666, 0.1659, 0.0566], ["Si", 0.833, 0.5001, 0.0566], ["Si", 0.9985, 0.8321, 0.0559], ["Si", 0.0001, 0.3321, 0.0566], ["C", 0.1667, 0.5, 0.0704], ["C", 0.3333, 0.8333, 0.0704], ["C", 0.1667, 1.0, 0.0704], ["C", 0.3333, 0.3333, 0.0704], ["C", 0.5, 0.6667, 0.0704], ["C", 0.5, 0.1667, 0.0704], ["C", 0.6667, 0.5, 0.0704], ["C", 0.8333, 0.8333, 0.0704], ["C", 0.6667, 1.0, 0.0704], ["C", 0.8333, 0.3333, 0.0704], ["C", 0.0, 0.6667, 0.0704], ["C", 0.0, 0.1667, 0.0704], ["Si", 0.1667, 0.5, 0.1128], ["Si", 0.3333, 0.8333, 0.1128], ["Si", 0.1667, 1.0, 0.1128], ["Si", 0.3333, 0.3333, 0.1128], ["Si", 0.5, 0.6667, 0.1128], ["Si", 0.5, 0.1667, 0.1128], ["Si", 0.6667, 0.5, 0.1128], ["Si", 0.8333, 0.8333, 0.1128], ["Si", 0.6667, 1.0, 0.1128], ["Si", 0.8333, 0.3333, 0.1128], ["Si", 0.0, 0.6667, 0.1128], ["Si", 0.0, 0.1667, 0.1128], ["C", 0.1667, 0.6667, 0.1269], ["C", 0.3333, 0.0, 0.1269], ["C", 0.1667, 0.1667, 0.1269], ["C", 0.3333, 0.5, 0.1269], ["C", 0.5, 0.8333, 0.1269], ["C", 0.5, 0.3333, 0.1269], ["C", 0.6667, 0.6667, 0.1269], ["C", 0.8333, 0.0, 0.1269], ["C", 0.6667, 0.1667, 0.1269], ["C", 0.8333, 0.5, 0.1269], ["C", 0.0, 0.8333, 0.1269], ["C", 0.0, 0.3333, 0.1269], ["Si", 0.1667, 0.6667, 0.1692], ["Si", 0.3333, 0.0, 0.1692], ["Si", 0.1667, 0.1667, 0.1692], ["Si", 0.3333, 0.5, 0.1692], ["Si", 0.5, 0.8333, 0.1692], ["Si", 0.5, 0.3333, 0.1692], ["Si", 0.6667, 0.6667, 0.1692], ["Si", 0.8333, 0.0, 0.1692], ["Si", 0.6667, 0.1667, 0.1692], ["Si", 0.8333, 0.5, 0.1692], ["Si", 0.0, 0.8333, 0.1692], ["Si", 0.0, 0.3333, 0.1692], ["C", 1.0, 0.5, 0.1831], ["C", 0.1667, 0.8333, 0.1831], ["C", 0.0, 0.0, 0.1831], ["C", 0.1667, 0.3333, 0.1831], ["C", 0.3333, 0.6667, 0.1831], ["C", 0.3333, 0.1667, 0.1831], ["C", 0.5, 0.5, 0.1831], ["C", 0.6667, 0.8333, 0.1831], ["C", 0.5, 1.0, 0.1831], ["C", 0.6667, 0.3333, 0.1831], ["C", 0.8333, 0.6667, 0.1831], ["C", 0.8333, 0.1667, 0.1831], ["Si", 1.0, 0.5, 0.2255], ["Si", 0.1667, 0.8333, 0.2255], ["Si", 0.0, 0.0, 0.2255], ["Si", 0.1667, 0.3333, 0.2255], ["Si", 0.3333, 0.6667, 0.2255], ["Si", 0.3333, 0.1667, 0.2255], ["Si", 0.5, 0.5, 0.2255], ["Si", 0.6667, 0.8333, 0.2255], ["Si", 0.5, 1.0, 0.2255], ["Si", 0.6667, 0.3333, 0.2255], ["Si", 0.8333, 0.6667, 0.2255], ["Si", 0.8333, 0.1667, 0.2255], ["C", 0.1667, 0.6667, 0.2397], ["C", 0.3333, 0.0, 0.2397], ["C", 0.1667, 0.1667, 0.2397], ["C", 0.3333, 0.5, 0.2397], ["C", 0.5, 0.8333, 0.2397], ["C", 0.5, 0.3333, 0.2397], ["C", 0.6667, 0.6667, 0.2397], ["C", 0.8333, 0.0, 0.2397], ["C", 0.6667, 0.1667, 0.2397], ["C", 0.8333, 0.5, 0.2397], ["C", 0.0, 0.8333, 0.2397], ["C", 0.0, 0.3333, 0.2397], ["H", 0.1667, 0.6667, 0.2636], ["H", 0.3333, 0.0, 0.2636], ["H", 0.1667, 0.1667, 0.2636], ["H", 0.3333, 0.5, 0.2636], ["H", 0.5, 0.8333, 0.2636], ["H", 0.5, 0.3333, 0.2636], ["H", 0.6667, 0.6667, 0.2636], ["H", 0.8333, 0.0, 0.2636], ["H", 0.6667, 0.1667, 0.2636], ["H", 0.8333, 0.5, 0.2636], ["H", 0.0, 0.8333, 0.2636], ["H", 0.0, 0.3333, 0.2636], ["O", 0.5868, 0.7747, 0.8974], ["O", 0.0903, 0.0059, 0.7253], ["O", 0.3008, 0.971, 0.7661], ["Lu", 0.6557, 0.7727, 0.7395], ["Ga", 0.314, 0.3075, 0.9414], ["Lu", 0.9772, 0.7772, 0.7437], ["O", 0.3302, 0.3731, 0.7141], ["O", 0.166, 0.5244, 0.7108], ["Ga", 0.1674, 0.3648, 0.6964], ["O", 0.0004, 0.5283, 0.6513], ["O", 0.5724, 0.5468, 0.7555], ["O", 0.3913, 0.4279, 0.9076], ["Ga", 0.2722, 0.1022, 0.7446], ["Ga", 0.3357, 0.5564, 0.8204], ["O", 0.2182, 0.1372, 0.9175], ["O", 0.3196, 0.6599, 0.9624], ["O", 0.8282, 0.419, 0.8129], ["Lu", 0.2712, 0.6795, 0.7503], ["O", 0.8311, 0.3613, 0.7051], ["O", 0.3638, 0.1845, 0.9642], ["O", 0.458, 0.1673, 0.8811], ["O", 0.6723, 0.4272, 0.9118], ["O", 0.5008, 0.4987, 0.6503], ["O", 0.6541, 0.7991, 0.9618], ["Ga", 0.3747, 0.4338, 0.7549], ["O", 0.6089, 0.4263, 0.7003], ["O", 0.5344, 0.6958, 0.8222], ["Ga", 0.2701, 0.3776, 0.874], ["Ga", 0.8155, 0.8401, 0.6746], ["Ga", 0.657, 0.4454, 0.7408], ["O", 0.6888, 0.3577, 0.6485], ["O", 0.9887, 0.9901, 0.6536], ["O", 0.5019, 0.6683, 0.7047], ["Lu", 0.6884, 0.9739, 0.9344], ["O", 0.1655, 0.3249, 0.9616], ["O", 0.83, 0.165, 0.9628], ["Ga", 0.9181, 0.7459, 0.8679], ["Lu", 0.1902, 0.6856, 0.678], ["Ga", 0.9241, 0.9478, 0.8133], ["O", 0.7153, 0.6385, 0.8716], ["O", 0.6796, 0.3243, 0.9638], ["O", 0.9785, 0.9872, 0.9627], ["Lu", 0.9365, 0.1635, 0.8591], ["Lu", 0.8301, 0.5379, 0.6795], ["Ga", 0.0233, 0.0128, 0.9236], ["O", 0.4982, 0.9139, 0.8483], ["O", 0.1447, 0.1758, 0.8635], ["O", 0.8436, 0.5436, 0.7531], ["O", 0.759, 0.2281, 0.8633], ["O", 0.0171, 0.869, 0.8989], ["O", 0.6412, 0.1059, 0.7878], ["O", 0.9319, 0.5881, 0.8598], ["O", 0.5677, 0.2671, 0.7578], ["Lu", 0.5305, 0.8649, 0.681], ["Lu", 0.8356, 0.1659, 0.6942], ["O", 0.2805, 0.2436, 0.7724], ["O", 0.8141, 0.7315, 0.7091], ["Lu", 0.5058, 0.0325, 0.7458], ["O", 0.6702, 0.8313, 0.649], ["O", 0.0234, 0.2265, 0.7205], ["O", 0.9745, 0.5019, 0.9146], ["O", 0.3687, 0.111, 0.7105], ["Lu", 0.5093, 0.1691, 0.9313], ["Lu", 0.6061, 0.596, 0.924], ["O", 0.796, 0.914, 0.7766], ["Ga", 0.6645, 0.2844, 0.794], ["Lu", 0.5386, 0.1989, 0.6784], ["Lu", 0.0088, 0.1241, 0.7631], ["Ga", 0.9669, 0.4808, 0.7311], ["O", 0.3464, 0.1719, 0.6511], ["O", 0.0339, 0.6714, 0.7109], ["O", 0.7541, 0.9367, 0.7031], ["O", 0.3493, 0.8249, 0.7116], ["Lu", 0.2206, 0.0384, 0.8729], ["Lu", 0.6208, 0.9155, 0.8048], ["Lu", 0.1793, 0.0207, 0.6794], ["O", 0.9012, 0.0864, 0.9098], ["O", 0.0179, 0.8688, 0.8365], ["O", 0.8277, 0.163, 0.6494], ["Ga", 0.4264, 0.789, 0.8823], ["O", 0.6142, 0.0802, 0.7046], ["O", 0.5557, 0.3205, 0.8217], ["O", 0.501, 0.0117, 0.6497], ["O", 0.1664, 0.8475, 0.9642], ["O", 0.1096, 0.7204, 0.7838], ["O", 0.5037, 0.8339, 0.7622], ["O", 0.5195, 0.0117, 0.963], ["O", 0.3376, 0.5936, 0.8658], ["Ga", 0.5688, 0.0865, 0.8686], ["O", 0.7838, 0.9265, 0.8434], ["O", 0.3551, 0.6924, 0.6504], ["O", 0.4824, 0.4765, 0.9628], ["O", 0.17, 0.8521, 0.6516], ["O", 0.8318, 0.6928, 0.6494], ["Ga", 0.8216, 0.4825, 0.9404], ["O", 0.8144, 0.6353, 0.9605], ["Lu", 0.1077, 0.561, 0.8713], ["Ga", 0.0102, 0.5248, 0.7984], ["Ga", 0.3619, 0.2501, 0.8143], ["O", 0.994, 0.4902, 0.9658], ["O", 0.087, 0.3609, 0.8867], ["Ga", 0.4912, 0.5054, 0.6898], ["Lu", 0.7133, 0.4106, 0.86], ["O", 0.2512, 0.763, 0.8953], ["O", 0.5483, 0.007, 0.9067], ["O", 0.1643, 0.3374, 0.6555], ["O", 0.9796, 0.1464, 0.8105], ["O", 0.2907, 0.0593, 0.8253], ["O", 0.3389, 0.3908, 0.8333], ["Ga", 0.1754, 0.9057, 0.8005], ["Ga", 0.6358, 0.745, 0.8576], ["O", 0.0447, 0.9478, 0.7812], ["Lu", 0.9963, 0.3162, 0.9322], ["Lu", 0.1681, 0.6902, 0.9396], ["O", 0.3239, 0.5419, 0.7773], ["O", 0.1476, 0.5349, 0.8251], ["O", 0.0475, 0.4545, 0.7641]]}, "structure_after_r2scan": {"lattice_angstrom": [[9.228, 5.328, 0.0], [-9.228, 5.328, 0.0], [0.0, 0.0, 44.655]], "sites_fractional": [["Si", 0.9999, 0.5068, 0.6147], ["Si", 0.1677, 0.8394, 0.614], ["Si", 0.9967, 0.0013, 0.615], ["Si", 0.1658, 0.338, 0.618], ["Si", 0.3386, 0.6733, 0.6138], ["Si", 0.3368, 0.1713, 0.6139], ["Si", 0.4996, 0.5019, 0.6142], ["Si", 0.6672, 0.8349, 0.6121], ["Si", 0.5011, 0.0051, 0.6129], ["Si", 0.6716, 0.3409, 0.6122], ["Si", 0.8322, 0.6737, 0.6124], ["Si", 0.8322, 0.1693, 0.6137], ["C", 0.1691, 0.672, 0.6006], ["C", 0.3333, 0.0036, 0.5995], ["C", 0.1662, 0.1704, 0.6025], ["C", 0.3318, 0.5017, 0.6012], ["C", 0.5024, 0.8384, 0.5992], ["C", 0.5011, 0.3365, 0.5995], ["C", 0.6646, 0.6678, 0.5988], ["C", 0.8344, 0.0028, 0.5996], ["C", 0.6676, 0.1712, 0.5991], ["C", 0.8362, 0.5078, 0.5991], ["C", 0.0013, 0.8386, 0.5998], ["C", 0.0014, 0.3385, 0.6015], ["Si", 0.167, 0.6675, 0.5578], ["Si", 0.3331, 0.0004, 0.5573], ["Si", 0.1661, 0.1674, 0.5584], ["Si", 0.3323, 0.4996, 0.5582], ["Si", 0.5004, 0.8341, 0.5571], ["Si", 0.4999, 0.3336, 0.5574], ["Si", 0.6659, 0.6662, 0.557], ["Si", 0.8339, 0.0004, 0.5574], ["Si", 0.6667, 0.1672, 0.5572], ["Si", 0.834, 0.5014, 0.5571], ["Si", 0.0004, 0.8345, 0.5574], ["Si", 0.0009, 0.3346, 0.5583], ["C", 0.1667, 0.5, 0.5433], ["C", 0.3333, 0.8333, 0.5433], ["C", 0.1667, 1.0, 0.5433], ["C", 0.3333, 0.3333, 0.5433], ["C", 0.5, 0.6667, 0.5433], ["C", 0.5, 0.1667, 0.5433], ["C", 0.6667, 0.5, 0.5433], ["C", 0.8333, 0.8333, 0.5433], ["C", 0.6667, 1.0, 0.5433], ["C", 0.8333, 0.3333, 0.5433], ["C", 0.0, 0.6667, 0.5433], ["C", 0.0, 0.1667, 0.5433], ["Si", 0.1667, 0.5, 0.5009], ["Si", 0.3333, 0.8333, 0.5009], ["Si", 0.1667, 1.0, 0.5009], ["Si", 0.3333, 0.3333, 0.5009], ["Si", 0.5, 0.6667, 0.5009], ["Si", 0.5, 0.1667, 0.5009], ["Si", 0.6667, 0.5, 0.5009], ["Si", 0.8333, 0.8333, 0.5009], ["Si", 0.6667, 1.0, 0.5009], ["Si", 0.8333, 0.3333, 0.5009], ["Si", 0.0, 0.6667, 0.5009], ["Si", 0.0, 0.1667, 0.5009], ["C", 0.1667, 0.6667, 0.4868], ["C", 0.3333, 0.0, 0.4868], ["C", 0.1667, 0.1667, 0.4868], ["C", 0.3333, 0.5, 0.4868], ["C", 0.5, 0.8333, 0.4868], ["C", 0.5, 0.3333, 0.4868], ["C", 0.6667, 0.6667, 0.4868], ["C", 0.8333, 0.0, 0.4868], ["C", 0.6667, 0.1667, 0.4868], ["C", 0.8333, 0.5, 0.4868], ["C", 0.0, 0.8333, 0.4868], ["C", 0.0, 0.3333, 0.4868], ["Si", 0.1667, 0.6667, 0.4445], ["Si", 0.3333, 0.0, 0.4445], ["Si", 0.1667, 0.1667, 0.4445], ["Si", 0.3333, 0.5, 0.4445], ["Si", 0.5, 0.8333, 0.4445], ["Si", 0.5, 0.3333, 0.4445], ["Si", 0.6667, 0.6667, 0.4445], ["Si", 0.8333, 0.0, 0.4445], ["Si", 0.6667, 0.1667, 0.4445], ["Si", 0.8333, 0.5, 0.4445], ["Si", 0.0, 0.8333, 0.4445], ["Si", 0.0, 0.3333, 0.4445], ["C", 1.0, 0.5, 0.4306], ["C", 0.1667, 0.8333, 0.4306], ["C", 0.0, 0.0, 0.4306], ["C", 0.1667, 0.3333, 0.4306], ["C", 0.3333, 0.6667, 0.4306], ["C", 0.3333, 0.1667, 0.4306], ["C", 0.5, 0.5, 0.4306], ["C", 0.6667, 0.8333, 0.4306], ["C", 0.5, 1.0, 0.4306], ["C", 0.6667, 0.3333, 0.4306], ["C", 0.8333, 0.6667, 0.4306], ["C", 0.8333, 0.1667, 0.4306], ["Si", 1.0, 0.5, 0.3881], ["Si", 0.1667, 0.8333, 0.3881], ["Si", 0.0, 0.0, 0.3881], ["Si", 0.1667, 0.3333, 0.3881], ["Si", 0.3333, 0.6667, 0.3881], ["Si", 0.3333, 0.1667, 0.3881], ["Si", 0.5, 0.5, 0.3881], ["Si", 0.6667, 0.8333, 0.3881], ["Si", 0.5, 1.0, 0.3881], ["Si", 0.6667, 0.3333, 0.3881], ["Si", 0.8333, 0.6667, 0.3881], ["Si", 0.8333, 0.1667, 0.3881], ["C", 0.1667, 0.6667, 0.374], ["C", 0.3333, 0.0, 0.374], ["C", 0.1667, 0.1667, 0.374], ["C", 0.3333, 0.5, 0.374], ["C", 0.5, 0.8333, 0.374], ["C", 0.5, 0.3333, 0.374], ["C", 0.6667, 0.6667, 0.374], ["C", 0.8333, 0.0, 0.374], ["C", 0.6667, 0.1667, 0.374], ["C", 0.8333, 0.5, 0.374], ["C", 0.0, 0.8333, 0.374], ["C", 0.0, 0.3333, 0.374], ["H", 0.1667, 0.6667, 0.3501], ["H", 0.3333, 0.0, 0.3501], ["H", 0.1667, 0.1667, 0.3501], ["H", 0.3333, 0.5, 0.3501], ["H", 0.5, 0.8333, 0.3501], ["H", 0.5, 0.3333, 0.3501], ["H", 0.6667, 0.6667, 0.3501], ["H", 0.8333, 0.0, 0.3501], ["H", 0.6667, 0.1667, 0.3501], ["H", 0.8333, 0.5, 0.3501], ["H", 0.0, 0.8333, 0.3501], ["H", 0.0, 0.3333, 0.3501], ["Si", 0.999, 0.4957, 0.0024], ["Si", 0.1649, 0.8343, 0.0002], ["Si", 0.9949, 0.9931, 0.9988], ["Si", 0.1658, 0.3288, 0.9999], ["Si", 0.3308, 0.6631, 0.9987], ["Si", 0.3375, 0.1644, 0.0006], ["Si", 0.4961, 0.4921, 0.9998], ["Si", 0.6621, 0.8208, 0.9987], ["Si", 0.5019, 0.9971, 0.9994], ["Si", 0.6679, 0.3276, 0.001], ["Si", 0.8294, 0.6581, 0.998], ["Si", 0.8299, 0.1613, 0.0], ["C", 0.1659, 0.6654, 0.0141], ["C", 0.3348, 0.9977, 0.0139], ["C", 0.1661, 0.1617, 0.0127], ["C", 0.3313, 0.4962, 0.0134], ["C", 0.499, 0.8284, 0.013], ["C", 0.5016, 0.3305, 0.0145], ["C", 0.6645, 0.6585, 0.0132], ["C", 0.8288, 0.9935, 0.0131], ["C", 0.6663, 0.1625, 0.0148], ["C", 0.8322, 0.4963, 0.0144], ["C", 0.9947, 0.8276, 0.0132], ["C", 0.9993, 0.3275, 0.0139], ["Si", 0.1669, 0.667, 0.0563], ["Si", 0.3339, 0.9997, 0.0562], ["Si", 0.1664, 0.1656, 0.0559], ["Si", 0.3329, 0.4995, 0.056], ["Si", 0.4998, 0.8325, 0.0557], ["Si", 0.5006, 0.3331, 0.0566], ["Si", 0.6665, 0.6653, 0.0559], ["Si", 0.8319, 0.9984, 0.0558], ["Si", 0.6665, 0.1657, 0.0566], ["Si", 0.8328, 0.5, 0.0565], ["Si", 0.9982, 0.8318, 0.0558], ["Si", 1.0, 0.3319, 0.0565], ["C", 0.1667, 0.5, 0.0704], ["C", 0.3333, 0.8333, 0.0704], ["C", 0.1667, 1.0, 0.0704], ["C", 0.3333, 0.3333, 0.0704], ["C", 0.5, 0.6667, 0.0704], ["C", 0.5, 0.1667, 0.0704], ["C", 0.6667, 0.5, 0.0704], ["C", 0.8333, 0.8333, 0.0704], ["C", 0.6667, 1.0, 0.0704], ["C", 0.8333, 0.3333, 0.0704], ["C", 0.0, 0.6667, 0.0704], ["C", 0.0, 0.1667, 0.0704], ["Si", 0.1667, 0.5, 0.1128], ["Si", 0.3333, 0.8333, 0.1128], ["Si", 0.1667, 1.0, 0.1128], ["Si", 0.3333, 0.3333, 0.1128], ["Si", 0.5, 0.6667, 0.1128], ["Si", 0.5, 0.1667, 0.1128], ["Si", 0.6667, 0.5, 0.1128], ["Si", 0.8333, 0.8333, 0.1128], ["Si", 0.6667, 1.0, 0.1128], ["Si", 0.8333, 0.3333, 0.1128], ["Si", 0.0, 0.6667, 0.1128], ["Si", 0.0, 0.1667, 0.1128], ["C", 0.1667, 0.6667, 0.1269], ["C", 0.3333, 0.0, 0.1269], ["C", 0.1667, 0.1667, 0.1269], ["C", 0.3333, 0.5, 0.1269], ["C", 0.5, 0.8333, 0.1269], ["C", 0.5, 0.3333, 0.1269], ["C", 0.6667, 0.6667, 0.1269], ["C", 0.8333, 0.0, 0.1269], ["C", 0.6667, 0.1667, 0.1269], ["C", 0.8333, 0.5, 0.1269], ["C", 0.0, 0.8333, 0.1269], ["C", 0.0, 0.3333, 0.1269], ["Si", 0.1667, 0.6667, 0.1692], ["Si", 0.3333, 0.0, 0.1692], ["Si", 0.1667, 0.1667, 0.1692], ["Si", 0.3333, 0.5, 0.1692], ["Si", 0.5, 0.8333, 0.1692], ["Si", 0.5, 0.3333, 0.1692], ["Si", 0.6667, 0.6667, 0.1692], ["Si", 0.8333, 0.0, 0.1692], ["Si", 0.6667, 0.1667, 0.1692], ["Si", 0.8333, 0.5, 0.1692], ["Si", 0.0, 0.8333, 0.1692], ["Si", 0.0, 0.3333, 0.1692], ["C", 1.0, 0.5, 0.1831], ["C", 0.1667, 0.8333, 0.1831], ["C", 0.0, 0.0, 0.1831], ["C", 0.1667, 0.3333, 0.1831], ["C", 0.3333, 0.6667, 0.1831], ["C", 0.3333, 0.1667, 0.1831], ["C", 0.5, 0.5, 0.1831], ["C", 0.6667, 0.8333, 0.1831], ["C", 0.5, 1.0, 0.1831], ["C", 0.6667, 0.3333, 0.1831], ["C", 0.8333, 0.6667, 0.1831], ["C", 0.8333, 0.1667, 0.1831], ["Si", 1.0, 0.5, 0.2255], ["Si", 0.1667, 0.8333, 0.2255], ["Si", 0.0, 0.0, 0.2255], ["Si", 0.1667, 0.3333, 0.2255], ["Si", 0.3333, 0.6667, 0.2255], ["Si", 0.3333, 0.1667, 0.2255], ["Si", 0.5, 0.5, 0.2255], ["Si", 0.6667, 0.8333, 0.2255], ["Si", 0.5, 1.0, 0.2255], ["Si", 0.6667, 0.3333, 0.2255], ["Si", 0.8333, 0.6667, 0.2255], ["Si", 0.8333, 0.1667, 0.2255], ["C", 0.1667, 0.6667, 0.2397], ["C", 0.3333, 0.0, 0.2397], ["C", 0.1667, 0.1667, 0.2397], ["C", 0.3333, 0.5, 0.2397], ["C", 0.5, 0.8333, 0.2397], ["C", 0.5, 0.3333, 0.2397], ["C", 0.6667, 0.6667, 0.2397], ["C", 0.8333, 0.0, 0.2397], ["C", 0.6667, 0.1667, 0.2397], ["C", 0.8333, 0.5, 0.2397], ["C", 0.0, 0.8333, 0.2397], ["C", 0.0, 0.3333, 0.2397], ["H", 0.1667, 0.6667, 0.2636], ["H", 0.3333, 0.0, 0.2636], ["H", 0.1667, 0.1667, 0.2636], ["H", 0.3333, 0.5, 0.2636], ["H", 0.5, 0.8333, 0.2636], ["H", 0.5, 0.3333, 0.2636], ["H", 0.6667, 0.6667, 0.2636], ["H", 0.8333, 0.0, 0.2636], ["H", 0.6667, 0.1667, 0.2636], ["H", 0.8333, 0.5, 0.2636], ["H", 0.0, 0.8333, 0.2636], ["H", 0.0, 0.3333, 0.2636], ["O", 0.5858, 0.7709, 0.8976], ["O", 0.088, 0.0021, 0.7258], ["O", 0.2967, 0.9636, 0.7657], ["Lu", 0.65, 0.7662, 0.7393], ["Ga", 0.3114, 0.3055, 0.9414], ["Lu", 0.9733, 0.7723, 0.7444], ["O", 0.3272, 0.3689, 0.7142], ["O", 0.1638, 0.5204, 0.7108], ["Ga", 0.1649, 0.3612, 0.6964], ["O", 0.9987, 0.5274, 0.6513], ["O", 0.5671, 0.5412, 0.7551], ["O", 0.3916, 0.4247, 0.9076], ["Ga", 0.2704, 0.0979, 0.7447], ["Ga", 0.334, 0.5525, 0.8202], ["O", 0.2102, 0.1368, 0.9172], ["O", 0.3185, 0.6597, 0.9623], ["O", 0.8247, 0.4132, 0.8132], ["Lu", 0.2652, 0.6771, 0.7504], ["O", 0.8297, 0.3571, 0.7049], ["O", 0.3609, 0.1812, 0.9637], ["O", 0.4526, 0.1619, 0.8816], ["O", 0.6711, 0.4225, 0.9119], ["O", 0.4989, 0.4951, 0.6501], ["O", 0.6531, 0.7968, 0.9618], ["Ga", 0.3692, 0.4284, 0.755], ["O", 0.6062, 0.4217, 0.7005], ["O", 0.5327, 0.6911, 0.8221], ["Ga", 0.2698, 0.3748, 0.8741], ["Ga", 0.8131, 0.836, 0.6743], ["Ga", 0.6504, 0.4376, 0.7411], ["O", 0.6864, 0.3558, 0.6486], ["O", 0.9871, 0.988, 0.6534], ["O", 0.5006, 0.6635, 0.7038], ["Lu", 0.6841, 0.9703, 0.9349], ["O", 0.1642, 0.3243, 0.9617], ["O", 0.8284, 0.1622, 0.9627], ["Ga", 0.9155, 0.7406, 0.8685], ["Lu", 0.1874, 0.6823, 0.678], ["Ga", 0.9253, 0.9428, 0.8141], ["O", 0.7129, 0.6331, 0.8719], ["O", 0.678, 0.3226, 0.9639], ["O", 0.976, 0.9853, 0.9629], ["Lu", 0.9328, 0.1586, 0.8592], ["Lu", 0.8275, 0.5347, 0.6796], ["Ga", 0.0178, 0.0077, 0.924], ["O", 0.4971, 0.9104, 0.8481], ["O", 0.1437, 0.1735, 0.8624], ["O", 0.8372, 0.5389, 0.753], ["O", 0.7558, 0.2239, 0.8642], ["O", 0.0126, 0.864, 0.8995], ["O", 0.6434, 0.102, 0.7869], ["O", 0.9318, 0.5853, 0.859], ["O", 0.5623, 0.26, 0.7584], ["Lu", 0.5288, 0.8626, 0.6806], ["Lu", 0.8343, 0.1617, 0.6941], ["O", 0.2775, 0.2386, 0.7726], ["O", 0.8137, 0.7284, 0.709], ["Lu", 0.5029, 0.0267, 0.7455], ["O", 0.6687, 0.8292, 0.6488], ["O", 0.0219, 0.2219, 0.7206], ["O", 0.9708, 0.496, 0.914], ["O", 0.3666, 0.1073, 0.7105], ["Lu", 0.5092, 0.1685, 0.9318], ["Lu", 0.6061, 0.593, 0.9247], ["O", 0.7937, 0.906, 0.7759], ["Ga", 0.6613, 0.2776, 0.7944], ["Lu", 0.5363, 0.1947, 0.6781], ["Lu", 0.0052, 0.1161, 0.7629], ["Ga", 0.9614, 0.4762, 0.7316], ["O", 0.3442, 0.1683, 0.6511], ["O", 0.0344, 0.6678, 0.712], ["O", 0.7519, 0.9322, 0.703], ["O", 0.349, 0.821, 0.7115], ["Lu", 0.216, 0.0339, 0.8732], ["Lu", 0.6225, 0.9117, 0.8044], ["Lu", 0.1761, 0.0185, 0.6791], ["O", 0.8963, 0.0807, 0.9095], ["O", 0.0193, 0.8664, 0.8377], ["O", 0.8255, 0.1609, 0.6494], ["Ga", 0.426, 0.7869, 0.8825], ["O", 0.6129, 0.0768, 0.7044], ["O", 0.5523, 0.3122, 0.8224], ["O", 0.4999, 0.0091, 0.6495], ["O", 0.164, 0.8436, 0.964], ["O", 0.1062, 0.7147, 0.7846], ["O", 0.5004, 0.8288, 0.7622], ["O", 0.5192, 0.0103, 0.9629], ["O", 0.3363, 0.5912, 0.866], ["Ga", 0.5639, 0.0827, 0.8685], ["O", 0.7823, 0.9194, 0.8434], ["O", 0.3524, 0.6912, 0.6503], ["O", 0.48, 0.4737, 0.9629], ["O", 0.1676, 0.8491, 0.6517], ["O", 0.8297, 0.6894, 0.6493], ["Ga", 0.821, 0.4797, 0.9405], ["O", 0.8116, 0.6324, 0.9604], ["Lu", 0.1059, 0.5573, 0.8716], ["Ga", 0.0073, 0.519, 0.799], ["Ga", 0.3595, 0.2452, 0.8147], ["O", 0.9933, 0.4888, 0.9656], ["O", 0.0868, 0.3568, 0.8868], ["Ga", 0.4877, 0.4988, 0.6896], ["Lu", 0.7121, 0.4076, 0.86], ["O", 0.2494, 0.7608, 0.8949], ["O", 0.5455, 0.0032, 0.9065], ["O", 0.163, 0.3358, 0.6555], ["O", 0.9736, 0.1384, 0.8105], ["O", 0.2899, 0.0546, 0.8255], ["O", 0.3393, 0.3882, 0.8332], ["Ga", 0.1754, 0.9012, 0.8006], ["Ga", 0.6322, 0.7383, 0.8577], ["O", 0.0432, 0.942, 0.782], ["Lu", 0.9944, 0.3115, 0.9324], ["Lu", 0.1657, 0.6868, 0.9395], ["O", 0.3201, 0.5387, 0.7771], ["O", 0.145, 0.5283, 0.8253], ["O", 0.0432, 0.4508, 0.7643]]}, "definitions": "The barrier for holes is the channel's valence edge less the insulator's, and that for electrons is the insulator's conduction edge less the channel's. By our own rule, the glass's valence edge passes over one filled level for every 20 anions, which in oxides usually puts it 0.2 to 0.7 eV under the highest, and with nitrogen can put it further. Its conduction edge passes over up to as many empty levels that are spread over fewer than ten atoms.", "run_times": ["r²SCAN and HSE06 on the channel's crystal (8 atoms): 8 s on 16 vCPUs (Intel Xeon).", "melt, quench and vibrations of the glass with PET-MAD, 6 runs (110 atoms): 928 to 1,923 s each on 4 vCPUs (Intel Xeon).", "r²SCAN relaxation of the glass in the DFT code, 6 runs (110 atoms): 192 to 613 s each on 16 vCPUs (AMD EPYC, Intel Xeon).", "levels of the glass in the DFT code, once with HSE06 and twice with dielectric-dependent PBE0, 6 runs (110 atoms): 527 to 960 s each on 16 vCPUs (AMD EPYC, Intel Xeon).", "melt and quench of the insulator on the channel with PET-MAD, 10 runs (285 atoms): 599 to 1,773 s each on 16 vCPUs (AMD EPYC, Intel Xeon).", "r²SCAN relaxation of the stack in the DFT code, 10 runs (381 atoms): 177 to 664 s each on 16 vCPUs (AMD EPYC, Intel Xeon)."]}